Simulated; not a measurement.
{"material": "amorphous Zr₅₀Ti₃₀Pb₂₀ oxide", "nominal_atomic_percent": {"O": 64.29, "Pb": 7.14, "Ti": 10.71, "Zr": 17.86}, "how_its_cells_were_made": "The learned potential PET-MAD-S 1.6 cooled 6 melts of about 101 atoms (starting temperature 3700 to 4400 K) at 80 to 96 K/ps, with its pressure corrected to DFT's, to 45% of their starting temperature, and then to 300 K in a few ps. VASP, in r²SCAN+rVV10 without spin, then relaxed each glass's atoms and volume at 0 K. Springs kept the hot anions from pairing. So fast a quench leaves more disorder than a real glass has, and the composition may really crystallise or unmix.", "cell": "Number 6 of 6. One cell's values scatter about the glass's.", "atoms_in_the_cell": {"O": 65, "Pb": 7, "Ti": 11, "Zr": 18}, "structure": {"method": "A learned potential's quench, last relaxed in r²SCAN+rVV10 by our DFT code.", "cubic_cell_side_angstrom": 10.887, "positions_angstrom": {"O": [[7.93, 0.75, 6.29], [5.06, 1.99, 9.87], [10.23, 10.18, 0.09], [1.88, 8.82, 2.99], [3.02, 2.65, 1.24], [8.88, 7.81, 10.85], [6.26, 8.9, 0.43], [7.08, 3.5, 9.55], [5.77, 4.86, 3.03], [1.57, 3.44, 3.66], [3.62, 0.5, 5.76], [0.02, 0.39, 7.74], [8.12, 0.19, 1.44], [2.64, 0.24, 1.8], [5.88, 6.38, 9.57], [9.15, 9.21, 7.47], [9.04, 5.53, 9.63], [4.47, 8.94, 2.53], [9.16, 2.43, 10.52], [10.68, 4.66, 5.26], [9.36, 7.23, 4.8], [4.53, 10.06, 9.39], [8.62, 3.88, 7.26], [10.78, 3.35, 8.55], [7.65, 0.39, 9.48], [2.75, 5.56, 1.15], [1.53, 6.97, 5.51], [4.46, 2.79, 6.37], [9.1, 5.03, 2.5], [1.35, 7.88, 0.55], [5.98, 9.62, 6.39], [7.44, 2.69, 1.64], [10.38, 6.29, 7.4], [3.31, 5.33, 6.06], [0.13, 8.34, 8.92], [6.56, 2.74, 4.74], [3.98, 3.42, 4.09], [7.16, 10.55, 4.08], [4.93, 0.43, 3.59], [0.24, 3.31, 1.63], [3.89, 3.98, 8.85], [2.12, 9.34, 7.72], [3.57, 8.83, 5.34], [5.81, 4.94, 7.48], [0.23, 9.45, 5.49], [5.11, 4.41, 0.46], [7.36, 5.14, 4.98], [1.94, 6.16, 8.65], [0.55, 6.09, 3.0], [1.75, 3.23, 6.44], [3.81, 7.76, 10.74], [0.17, 0.8, 2.1], [9.37, 2.72, 3.58], [1.99, 1.12, 4.08], [6.95, 8.48, 8.73], [7.63, 8.54, 2.4], [3.59, 6.35, 3.42], [5.31, 6.69, 5.7], [2.85, 1.31, 8.82], [5.49, 0.8, 7.54], [4.37, 7.9, 8.02], [10.25, 8.91, 2.39], [5.45, 0.54, 0.88], [7.77, 6.81, 7.18], [2.13, 10.11, 10.43]], "Pb": [[7.08, 6.71, 1.06], [9.28, 0.21, 4.48], [10.59, 6.13, 0.76], [2.08, 4.3, 10.15], [0.44, 1.3, 9.67], [10.36, 2.41, 6.47], [7.13, 8.06, 4.7]], "Ti": [[5.92, 6.77, 7.59], [1.63, 2.02, 2.38], [0.21, 9.55, 7.34], [8.94, 9.35, 1.11], [2.84, 2.46, 5.19], [3.45, 6.96, 5.13], [5.53, 4.55, 9.6], [5.37, 8.47, 9.84], [10.82, 4.39, 3.37], [8.97, 3.84, 9.07], [4.26, 2.19, 8.19]], "Zr": [[0.2, 7.87, 4.14], [7.54, 3.89, 3.28], [3.06, 7.51, 1.75], [3.68, 0.62, 10.78], [9.46, 2.03, 1.6], [3.98, 4.34, 2.19], [8.98, 5.57, 6.08], [4.09, 9.92, 7.2], [1.37, 5.36, 6.81], [7.42, 10.34, 7.78], [2.18, 8.11, 9.37], [6.16, 10.13, 2.27], [5.35, 4.47, 5.45], [0.99, 9.88, 1.26], [5.96, 0.93, 5.39], [9.12, 7.5, 8.71], [6.92, 1.7, 10.72], [3.25, 10.31, 3.88]]}}, "density": {"method": "The volume that VASP's r²SCAN+rVV10 gave after the learned potential's quench.", "known_error": "It was 4% from the measured density (root mean square) in 45 oxide glasses and dense films.", "g_per_cm3": 6.0}, "thermal_conductivity": {"method": "Calculated by the harmonic theory of Allen and Feldman, in r²SCAN+rVV10 without spin, by our plane-wave PAW DFT code. That relaxed the cell's atoms again at its volume, to 0.003 eV/Å, and found its force constants by perturbation theory, at 500 eV and Γ. They were interpolated to 4×4×4 wavevectors, with the long-ranged forces of the Born charges. A mode's diffusivity sums its couplings to the others by the heat flux, and we gave that sum's delta function a Gaussian's standard deviation of 1.1 meV, which is four spacings of the lower half of the modes. The modes have Bose–Einstein statistics, and the structure is frozen at every temperature. Anharmonicity, the long free paths of sound waves, any electrons' heat and a film's interfaces are left out.", "known_error": "It usually reads low, and it failed its check on films. For about 55 bulk oxide glasses at room temperature, it gave a median 0.8 of the measured value, and 0.65 to 1.1 for eight in ten. About a quarter of those were measured as diffusivities, which we multiplied by our own heat capacities. For 19 oxide and nitride films the median was 0.8 too, but that range was 0.5 to 1.6, and it predicted the changes between one laboratory's films no better than assuming none. In–Zn and In–Ga–Zn oxides read 0.45 to 0.75, and no oxide of Hf or Zr could be checked. Other temperatures are nearly unchecked, and the cold values can be much lower still, as Si₃N₄'s was at 100 K.", "at_300_k_w_per_m_k": 0.925, "along_x_y_and_z_at_300_k_w_per_m_k": [0.926, 0.874, 0.976], "by_temperature_w_per_m_k": {"100 K": 0.421, "150 K": 0.617, "200 K": 0.758, "250 K": 0.856, "300 K": 0.925, "400 K": 1.01, "500 K": 1.06, "600 K": 1.08}}, "dielectric_response": {"method": "Perturbation theory in r²SCAN+rVV10 by our DFT code, on a shifted 2×2×2 mesh, with the ions' part from the harmonic modes at Γ. One soft mode can dominate that part in a cell.", "known_error": "These weren't themselves checked against measurements. In 356 oxide cells both constants were a median 2% above those of a method in VASP, whose static constant erred by about 25% against measured oxides. That one was 1.6 to 1.8 times too high for five of nine films with much La or Zr, and only 0.4 to 0.6 of the four highest measured constants, those of Nb₂O₅, SrTa₂O₆, LaLuO₃ and a bismuth borate.", "electronic_dielectric_constant": 5.32, "static_dielectric_constant": 29.0, "mean_born_charges_e": {"O": -2.68, "Pb": 3.34, "Ti": 4.88, "Zr": 5.4}}, "run_times": ["r²SCAN+rVV10 relaxation, perturbation theory with a field and Allen–Feldman sums in our DFT code (101 atoms): 615 s on 16 vCPUs (AMD EPYC)."]}